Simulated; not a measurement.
{"formula": "FrNH2", "space_group": "P2_1/m", "property": "electric field gradients and quadrupole couplings", "method": {"name": "r²SCAN", "program": "dft", "known_error": "In our tests on 74 crystals, 83 quadrupole couplings of various elements lay typically 10% from the measured ones, and within 25% four times in five, though small ones can be far off."}, "notes": ["The gradients are for atoms at rest. Vzz is the tensor's principal value of largest size. A coupling is the size of eQVzz/h, for the isotope's tabulated quadrupole moment Q (Stone, IAEA, INDC(NDS)-0833, 2021).", "We haven't compared a gradient at Fr with measurement, so the known error doesn't cover it.", "Our tests had no ²H, and no ¹⁴N in a molecule. Where water or a CH₃, NH₃ or NH₄ group turns, a measured coupling is an average, and can be far smaller.", "The values leave out spin–orbit coupling.", "The remaining notes are on the crystal's structure and ground state.", "Nearly all the compounds of Fr from which the hull is built are copies of like elements' compounds, so a missing competing phase is likelier than usual.", "The gap in r²SCAN is typically 20 to 30% too narrow, by our tests."], "structure": {"cell": {"a": 5.276, "b": 4.35, "c": 6.84, "beta": 101.99}, "sites": [["Fr", "2e", 0.1828, 0.25, 0.2924], ["N", "2e", 0.2721, 0.25, 0.7785], ["H", "4f", 0.358, 0.0682, 0.8621]], "relaxed_in": "r²SCAN", "starting_structure": "a guess, made by putting other elements into another crystal's structure, with its cell estimated from like compounds, by learned potentials and a fit to DFT's volumes"}, "values": {"sites": {"Fr": {"Vzz_1e21_V_per_m2": -6.41, "asymmetry": 0.32}, "N": {"Vzz_1e21_V_per_m2": -7.5, "asymmetry": 0.78, "Vzz_axis": "at 90° to the line to its nearest atom, an H", "isotope": "14N", "quadrupole_coupling_size_MHz": 3.71, "highest_NQR_line_MHz": 3.5}, "H": {"Vzz_1e21_V_per_m2": 3.82, "asymmetry": 0.12, "isotope": "2H", "quadrupole_coupling_size_MHz": 0.264, "highest_NQR_line_MHz": 0.206}}}, "ground_state": {"method": "r²SCAN", "program": "dft", "energy_above_hull_meV_per_atom": 0, "magnetic_order": "none"}, "notes_on_the_results": {"notes": ["By Löwdin's projections, N's p orbital along the axis of Vzz holds 1.84 electrons, and the two across it 1.38 each on average. These counts move charge from anions to cations, so they compare only between sites with like neighbours, and to about 0.03 electron. In our tests such counts followed large changes of a gradient, but not always those of about 10%."]}, "run_times": {"this_property": ["r²SCAN single point with electric field gradients (8 atoms, 240 k-points): 16 s on 4 vCPUs (Intel Xeon).", "r²SCAN single point (8 atoms, 240 k-points): 21 s on 4 vCPUs (Intel Xeon).", "Together these used 2.5 vCPU-minutes."]}}